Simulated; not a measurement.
{"formula": "RbNa8Ga3P6", "space_group": "Pnma", "property": "spin–orbit splittings at the band edges", "method": {"name": "r²SCAN with spin–orbit coupling", "program": "dft", "known_error": "In our tests on 11 semiconductors with no atom heavier than tellurium, r²SCAN's split-off energies were typically 5% under the measured ones (in Carrier and Wei, arXiv:cond-mat/0403409), while its gaps are usually too narrow, and its spin splittings have had only one test against measurement (Sakano et al., arXiv:1205.3005)."}, "notes": ["The bands, and so the gap, were made self-consistent with spin–orbit coupling, with no atom moved.", "The crystal has an inversion, which with time reversal keeps every level twofold, so no band's spins are split.", "Coordinates of k are in the reciprocal axes of the conventional cell.", "The remaining notes are on the crystal's structure and ground state.", "The gap in r²SCAN is typically 20 to 30% too narrow, by our tests."], "structure": {"cell": {"a": 22.242, "b": 4.661, "c": 16.337}, "sites": [["Rb", "4c", 0.0005, 0.25, 0.1921], ["Na", "4c", 0.0404, 0.25, 0.4433], ["Na", "4c", 0.0521, 0.25, 0.9676], ["Na", "4c", 0.0568, 0.25, 0.6492], ["Na", "4c", 0.1807, 0.25, 0.079], ["Na", "4c", 0.1811, 0.25, 0.3075], ["Na", "4c", 0.1915, 0.25, 0.5424], ["Na", "4c", 0.3366, 0.25, 0.2006], ["Na", "4c", 0.3398, 0.25, 0.4192], ["Ga", "4c", 0.2163, 0.25, 0.8092], ["Ga", "4c", 0.3643, 0.25, 0.931], ["Ga", "4c", 0.3727, 0.25, 0.6905], ["P", "4c", 0.1158, 0.25, 0.8081], ["P", "4c", 0.2613, 0.25, 0.9357], ["P", "4c", 0.2681, 0.25, 0.6868], ["P", "4c", 0.4102, 0.25, 0.054], ["P", "4c", 0.4165, 0.25, 0.566], ["P", "4c", 0.4235, 0.25, 0.8154]], "relaxed_in": "r²SCAN", "starting_structure": "a measured one from the Crystallography Open Database"}, "values": {"r²SCAN_gap_without_the_coupling_eV": 1.11, "r²SCAN_gap_with_the_coupling_eV": 1.11, "valence_top_at": "Γ", "conduction_bottom_at": "zone-boundary point k = (0, 0.5, 0.5)", "valence_spin_splitting_meV": 0, "valence_spin_splitting_coefficient_α_eV_Å": 0, "conduction_spin_splitting_meV": 0, "conduction_spin_splitting_coefficient_α_eV_Å": 0}, "ground_state": {"method": "r²SCAN", "program": "dft", "energy_above_hull_meV_per_atom": 0, "magnetic_order": "none"}, "notes_on_the_results": {"notes": ["Without the coupling, neither edge is a threefold level that lies clear of the other bands, so no split-off energy is given."]}, "run_times": {"this_property": ["r²SCAN+SOC single point with band energies (72 atoms, 8 k-points, with a search for the band edges over many further k-points): 1.8 min on 16 vCPUs (Intel Xeon)."]}}